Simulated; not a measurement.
{"material": "amorphous SiO₂/largely crystalline HfO₂ with an oxide layer of 75% Sm and 25% Rb", "family": "dipole layers between amorphous silica and largely crystalline hafnia", "design": {"dopant": "Rb", "codopant": "Sm", "share": 75}, "added_cations_1e14_per_cm2": {"Rb": 1.81, "Sm": 5.44}, "method": "Learned potentials made this structure. NEP89 quenched the two films, and PET-MAD relaxed them, and then, with every mass set to 25 u, melted the middle of the stack at 5000 K, held it at 3200 K for 4.5 ps, cooled it to 1400 K in 9 ps and then to 100 K, and relaxed it. r²SCAN in our DFT code at 500 eV (PAW, Γ point, dipole correction) then relaxed it for up to 12 steps, towards 0.12 eV/Å. Atoms tagged 0 stayed where the potentials put them, and those tagged 2 moved as one body. The undoped stacks' and crystalline oxides' values were calculated beforehand in our DFT code, with the same PAW files. A threshold shift is the vacuum step of a blank, which is the same stack with a layer of HfO₂, less this stack's. The learned potential is poor for open 4f shells, so it melted Y in place of Sm, and only the DFT relaxation tells the two apart. There Sm is trivalent, with its 4f electrons held in the core, so their levels are left out of the gap.", "check_against_measurements": "This method missed its check: for six elements, differences between mean shifts were 0.32 V off, where 0.25 was allowed and predicting no change gives 0.44. That supports a large change's direction, and not its size. The other quantities are unchecked. No measured shift was compared for Rb. No measured shift was compared for Sm.", "limits": "There is no silicon channel, gate metal or fixed charge, and the layer was put at the interface by hand. The potentials have no explicit long-range electrostatics. PET-MAD's energies favour large dipoles more than r²SCAN's do, so it probably exaggerates differences between layers. The slab's free faces can set its gap. The melt's height is fixed by an assumed volume for each oxide, which the added thickness mostly repeats.", "note": "This is one small glass. Its step scatters from glass to glass by 0.6 to 1.2 V, depending on the layer, so only the mean of many is a prediction. A state's shares are as our DFT code divides it among the atoms, and another division would give other shares.", "caution": "Some of these results are doubtful; see the notes after them.", "zero_of_the_shifts": "The blank only adds HfO₂ to HfO₂, which should shift nothing, yet its vacuum step lies 0.26 ± 0.05 V from that of the stack with no layer, for an unknown cause. So the zero of these shifts is unsure by about that much, and those from the blank were mostly more negative than the measured ones.", "threshold_shift_of_all_cells_V": {"mean": -0.799, "standard_error": 0.088, "cells": 126, "mean_from_the_stack_with_no_layer": -0.53}, "r2SCAN": {"vacuum_step_hafnia_less_silica_eV": 0.036, "slab_gap_eV": 3.602, "highest_filled_state_shares": {"O": 0.95, "Si": 0.02, "Hf": 0.01, "Rb": 0.0, "Sm": 0.03}, "lowest_empty_state_shares": {"O": 0.65, "Si": 0.33, "Hf": 0.0, "Rb": 0.01, "Sm": 0.0}, "threshold_shift_V": -1.453, "largest_force_left_eV_per_angstrom": 0.437, "dopants": {"Rb": {"effective_coordination_number": 6.55, "oxygen_bond_angstrom": 2.876, "share_of_its_oxygens_on_Si": 1.0, "share_of_its_oxygens_on_Hf": 0.12}, "Sm": {"effective_coordination_number": 5.32, "oxygen_bond_angstrom": 2.324, "share_of_its_oxygens_on_Si": 0.48, "share_of_its_oxygens_on_Hf": 0.72}}, "Si_O_Si_bridges": 39, "oxygens_on_one_Si": 19, "O_O_bonds": 0}, "structure_from_the_learned_potentials": {"cell_angstrom": [10.5, 10.5, 29.0], "elements": "O O O O O O Si O O O O O Si Si O O Si O O Si O O Si Si O O O Si O Si Si O O O O O Si O O O Si O O Si Si Si O Si Si Si Si Si O O Si Si O O O O O Si O O Si O O O O O O O Hf O Hf Hf O Hf Hf Hf O Hf O O O O O O O Hf Hf O Hf Hf O O O O Hf O O O Hf O O O O Hf O O O O O Hf O O O Hf Hf Hf O Hf O O O Hf Hf O O O O O O O O O O Hf Hf O O O Hf O O O Rb O Sm Sm Rb O Sm O Sm Sm O Sm O O O O", "tags": "110111010000111101000011111101010110011010100010111110011111100110000001211121212222122121212111212211212112111221112111122221221122122221211122111111111111111111", "positions_angstrom": [[9.668, 3.534, 11.097], [3.085, 1.882, 13.19], [5.738, 10.232, 6.114], [5.728, 7.199, 11.104], [5.053, 9.243, 20.157], [4.061, 0.789, 10.783], [6.43, 6.566, 7.343], [1.441, 4.872, 10.956], [1.25, 0.537, 7.228], [0.655, 1.933, 5.107], [3.642, 8.702, 6.553], [6.142, 5.999, 8.864], [6.934, 1.722, 13.39], [4.937, 6.54, 9.872], [10.082, 1.263, 8.845], [8.006, 7.866, 12.245], [0.728, 7.141, 7.744], [2.213, 1.766, 9.297], [9.621, 7.134, 5.197], [8.644, 1.46, 8.082], [10.139, 5.967, 7.501], [3.02, 0.403, 5.434], [7.181, 9.809, 16.946], [1.457, 1.825, 13.429], [3.576, 9.818, 13.034], [0.902, 3.309, 13.084], [9.602, 4.256, 16.091], [2.566, 5.924, 11.486], [0.461, 9.756, 5.002], [6.474, 7.424, 12.545], [0.999, 1.764, 8.264], [3.899, 5.525, 10.59], [2.16, 6.698, 7.091], [0.894, 7.368, 9.295], [9.139, 0.804, 11.342], [4.944, 6.432, 6.628], [1.363, 0.512, 5.611], [7.973, 2.292, 9.37], [0.181, 9.277, 10.787], [7.773, 0.113, 7.856], [3.248, 0.493, 9.427], [8.379, 9.39, 5.685], [0.301, 7.315, 17.417], [7.14, 9.61, 6.742], [4.124, 10.233, 6.492], [3.674, 7.267, 7.263], [6.713, 2.702, 14.644], [10.28, 2.947, 6.092], [1.485, 8.516, 10.28], [10.314, 10.352, 11.951], [3.679, 5.864, 16.488], [8.593, 2.287, 10.936], [2.783, 5.882, 13.062], [0.056, 8.493, 7.148], [9.87, 8.713, 5.695], [4.01, 0.711, 12.446], [1.062, 0.827, 12.194], [2.176, 7.548, 11.382], [5.482, 1.155, 12.94], [6.011, 8.754, 13.32], [10.072, 9.414, 13.255], [9.252, 5.818, 6.145], [8.962, 2.128, 6.63], [3.464, 6.108, 18.173], [0.284, 4.357, 12.04], [9.746, 4.379, 5.501], [3.961, 7.389, 8.858], [6.796, 8.162, 7.406], [7.65, 5.815, 6.55], [4.055, 0.388, 7.985], [0.745, 3.134, 7.407], [2.464, 9.577, 9.577], [5.164, 6.66, 22.468], [8.708, 7.382, 15.04], [3.367, 8.13, 19.755], [8.2, 9.022, 13.908], [5.163, 2.776, 23.941], [7.215, 8.965, 20.012], [3.413, 4.072, 23.571], [10.416, 0.368, 19.518], [1.664, 2.776, 23.944], [6.914, 9.323, 23.569], [10.414, 0.293, 22.183], [6.913, 2.822, 21.987], [6.944, 0.322, 19.174], [5.166, 8.028, 23.939], [5.163, 10.468, 23.993], [4.388, 4.451, 16.238], [3.411, 2.821, 21.986], [0.477, 5.202, 16.995], [3.413, 9.322, 23.569], [8.184, 6.915, 20.199], [6.911, 4.072, 23.571], [10.07, 3.592, 20.033], [7.038, 8.576, 18.064], [1.498, 3.447, 16.949], [3.413, 0.294, 22.179], [6.786, 8.838, 15.63], [8.661, 6.658, 22.469], [10.417, 8.072, 21.983], [6.417, 6.24, 13.679], [8.844, 1.616, 20.42], [10.414, 9.32, 23.57], [1.464, 1.313, 20.306], [3.414, 5.545, 22.182], [8.144, 4.154, 19.996], [6.995, 5.797, 17.421], [1.663, 6.658, 22.467], [1.456, 9.029, 19.513], [2.001, 3.781, 19.678], [0.827, 1.409, 14.832], [8.664, 8.027, 23.94], [8.663, 10.469, 23.998], [4.908, 0.217, 18.741], [8.566, 0.083, 16.731], [2.041, 6.566, 20.371], [10.414, 2.82, 21.989], [6.935, 6.74, 15.659], [6.836, 5.567, 19.341], [2.003, 2.229, 18.344], [6.986, 2.76, 17.912], [5.164, 1.409, 22.468], [3.414, 8.071, 21.984], [1.663, 5.218, 23.994], [5.163, 5.218, 23.996], [6.92, 2.36, 19.795], [1.663, 1.408, 22.471], [8.665, 2.777, 23.944], [7.44, 2.567, 12.049], [3.842, 1.729, 17.86], [8.66, 5.218, 23.997], [6.912, 5.544, 22.181], [5.124, 1.529, 20.344], [6.917, 8.073, 21.984], [1.663, 8.026, 23.938], [6.916, 0.296, 22.181], [1.664, 10.467, 23.996], [3.547, 4.982, 19.928], [10.412, 4.072, 23.573], [10.194, 2.364, 18.539], [5.034, 6.616, 20.297], [2.283, 8.625, 15.118], [8.665, 1.409, 22.472], [10.411, 5.544, 22.183], [10.334, 5.7, 12.777], [0.886, 0.516, 17.689], [4.798, 4.12, 13.12], [4.704, 7.022, 15.88], [10.413, 7.385, 19.568], [9.826, 2.052, 16.253], [8.859, 6.28, 10.282], [9.184, 9.338, 19.865], [1.566, 9.038, 17.06], [3.614, 9.197, 18.018], [1.206, 7.054, 13.989], [4.429, 9.055, 14.86], [5.783, 0.237, 16.827], [5.53, 2.65, 16.448], [2.132, 5.949, 15.865], [5.378, 4.146, 19.691], [7.898, 0.52, 13.831], [10.38, 5.218, 18.953]]}, "structure_after_r2SCAN": {"cell_angstrom": [10.5, 10.5, 29.0], "elements": "O O O O O O Si O O O O O Si Si O O Si O O Si O O Si Si O O O Si O Si Si O O O O O Si O O O Si O O Si Si Si O Si Si Si Si Si O O Si Si O O O O O Si O O Si O O O O O O O Hf O Hf Hf O Hf Hf Hf O Hf O O O O O O O Hf Hf O Hf Hf O O O O Hf O O O Hf O O O O Hf O O O O O Hf O O O Hf Hf Hf O Hf O O O Hf Hf O O O O O O O O O O Hf Hf O O O Hf O O O Rb O Sm Sm Rb O Sm O Sm Sm O Sm O O O O", "tags": "110111010000111101000011111101010110011010100010111110011111100110000001211121212222122121212111212211212112111221112111122221221122122221211122111111111111111111", "positions_angstrom": [[9.547, 3.478, 10.952], [3.009, 2.071, 13.02], [5.738, 10.232, 6.114], [5.573, 7.112, 11.155], [4.454, 9.303, 19.735], [4.19, 1.001, 10.704], [6.43, 6.566, 7.343], [1.35, 4.77, 10.752], [1.25, 0.537, 7.228], [0.655, 1.933, 5.107], [3.642, 8.702, 6.553], [6.142, 5.999, 8.864], [6.892, 1.826, 13.392], [4.896, 6.488, 9.851], [10.078, 1.267, 8.842], [7.859, 7.882, 12.233], [0.728, 7.141, 7.744], [2.217, 1.772, 9.284], [9.621, 7.134, 5.197], [8.644, 1.46, 8.082], [10.139, 5.967, 7.501], [3.02, 0.403, 5.434], [6.773, 10.116, 16.964], [1.377, 1.914, 13.289], [3.418, 9.975, 12.753], [0.698, 3.359, 12.99], [9.235, 4.625, 15.565], [2.506, 5.764, 11.324], [0.461, 9.756, 5.002], [6.31, 7.532, 12.57], [0.999, 1.764, 8.264], [3.837, 5.391, 10.408], [2.16, 6.698, 7.091], [0.934, 7.428, 9.271], [9.018, 0.743, 11.248], [4.944, 6.432, 6.628], [1.363, 0.512, 5.611], [7.891, 2.268, 9.301], [0.222, 9.254, 10.816], [7.773, 0.113, 7.856], [3.295, 0.546, 9.438], [8.379, 9.39, 5.685], [-0.155, 7.458, 17.051], [7.14, 9.61, 6.742], [4.124, 10.233, 6.492], [3.674, 7.267, 7.263], [6.74, 2.887, 14.579], [10.28, 2.947, 6.092], [1.544, 8.527, 10.3], [10.255, 10.384, 11.898], [3.323, 6.145, 16.325], [8.482, 2.243, 10.861], [2.689, 5.655, 12.891], [0.056, 8.493, 7.148], [9.87, 8.713, 5.695], [3.967, 0.884, 12.347], [0.962, 0.926, 12.051], [2.196, 7.441, 11.324], [5.377, 1.232, 13.129], [5.891, 8.983, 13.137], [9.939, 9.487, 13.208], [9.252, 5.818, 6.145], [8.962, 2.128, 6.63], [2.967, 6.372, 17.976], [0.151, 4.344, 11.838], [9.746, 4.379, 5.501], [3.961, 7.389, 8.858], [6.796, 8.162, 7.406], [7.65, 5.815, 6.55], [4.055, 0.388, 7.985], [0.745, 3.134, 7.407], [2.557, 9.618, 9.692], [4.519, 6.76, 22.143], [8.439, 7.64, 15.045], [2.742, 8.217, 19.332], [8.03, 9.156, 13.838], [4.518, 2.876, 23.616], [6.567, 8.95, 19.705], [2.769, 4.172, 23.246], [9.504, 0.595, 18.877], [1.019, 2.876, 23.618], [6.27, 9.423, 23.244], [9.769, 0.393, 21.858], [6.269, 2.922, 21.662], [6.334, 0.287, 18.627], [4.521, 8.128, 23.614], [4.519, 10.568, 23.668], [3.992, 4.719, 16.082], [2.767, 2.921, 21.661], [0.047, 5.408, 16.682], [2.769, 9.422, 23.244], [7.555, 7.029, 19.928], [6.267, 4.172, 23.246], [9.541, 3.678, 19.667], [6.586, 8.55, 17.684], [0.967, 3.6, 16.606], [2.769, 0.394, 21.854], [6.632, 9.281, 15.46], [8.017, 6.758, 22.144], [9.772, 8.173, 21.657], [6.15, 6.504, 13.815], [8.162, 1.712, 20.052], [9.769, 9.42, 23.245], [0.539, 1.542, 19.861], [2.77, 5.645, 21.857], [7.576, 4.23, 19.771], [6.611, 5.894, 17.318], [1.018, 6.758, 22.142], [0.959, 9.151, 19.09], [1.404, 3.932, 19.341], [0.798, 1.412, 14.677], [8.019, 8.127, 23.615], [8.018, 10.569, 23.673], [4.253, 0.332, 18.354], [8.279, 0.288, 16.955], [1.435, 6.669, 20.052], [9.77, 2.92, 21.664], [6.645, 7.134, 15.809], [6.248, 5.594, 19.189], [1.4, 2.345, 18.002], [6.354, 2.893, 17.643], [4.52, 1.509, 22.143], [2.77, 8.171, 21.659], [1.019, 5.318, 23.669], [4.518, 5.318, 23.67], [6.304, 2.468, 19.492], [1.019, 1.508, 22.145], [8.02, 2.877, 23.618], [7.297, 2.521, 11.941], [3.245, 1.876, 17.512], [8.015, 5.318, 23.672], [6.268, 5.644, 21.856], [4.563, 1.539, 20.004], [6.272, 8.173, 21.658], [1.018, 8.126, 23.613], [6.271, 0.396, 21.856], [1.02, 10.568, 23.671], [2.946, 5.092, 19.687], [9.768, 4.172, 23.248], [9.438, 2.625, 18.054], [4.491, 6.692, 20.037], [2.08, 8.77, 14.754], [8.021, 1.51, 22.147], [9.767, 5.644, 21.858], [10.156, 5.731, 12.429], [0.326, 0.788, 17.286], [4.99, 4.307, 12.824], [4.418, 7.292, 15.843], [9.825, 7.536, 19.231], [9.369, 2.369, 15.708], [8.787, 6.531, 10.212], [8.497, 9.492, 19.566], [0.978, 9.299, 16.55], [3.059, 9.351, 17.572], [1.096, 7.109, 13.659], [4.229, 9.364, 14.761], [5.266, 0.382, 16.506], [4.993, 2.809, 16.047], [1.812, 6.173, 15.647], [4.751, 4.198, 19.461], [7.986, 0.755, 13.875], [9.782, 5.324, 18.585]]}, "notes_on_the_results": {"known_limit": "Where our DFT code holds a lanthanide's 4f shell in the core, it uses pslibrary's PAW files with an added f projector. That projector was set by agreement with VASP, so a repeat in VASP isn't wholly independent. "}, "run_times": ["melt and quench of 2 cells with the learned potential PET-MAD, 64 runs (162 atoms): 2,104 to 6,999 s each on 4 vCPUs (AMD EPYC, Intel Xeon).", "r²SCAN relaxation in our DFT code, 127 runs (162 atoms): 196 to 1,359 s each on 16 vCPUs (AMD EPYC, Intel Xeon).", "HSE06 single point in our DFT code, 4 runs (162 atoms): 490 to 1,117 s each on 16 vCPUs (AMD EPYC, Intel Xeon)."]}